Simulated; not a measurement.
{"formula": "Cr3AlC2", "space_group": "P6_3/mmc", "property": "plasma frequency and Fermi velocity", "method": {"name": "r²SCAN", "program": "The DFT code and BoltzTraP2 26.3.1", "known_error": "In our tests on 28 metals, its plasma frequencies missed the measured ones by 13% in the median and were mostly too high, most of all in the magnets Fe and FeSn, at 1.7 and 2.6 times the measured."}, "notes": ["BoltzTraP2 interpolated the bands from 920 irreducible k-points. The sums over the Fermi surface are at 300 K, without spin–orbit coupling. The plasma frequency is Drude's, unscreened. All electrons are taken to have one mean free path λ, which isn't calculated. Correlations that make electrons heavier are left out.", "These are the figures of the magnetic order that is given, and can change much with that order.", "The remaining notes are on the crystal's structure and ground state.", "r²SCAN puts the magnetic metals Cr, Fe and Co too low in energy beside many of their compounds, so one that has been made can seem unstable, most of all where that element is among its competing phases.", "r²SCAN can give a metal moments that are too large, or that the real one lacks, and can choose the wrong order."], "structure": {"cell": {"a": 2.95, "c": 17.325}, "sites": [["Cr", "2a", 0, 0, 0], ["Cr", "4f", "1/3", "2/3", 0.1262], ["Al", "2b", 0, 0, 0.25], ["C", "4f", "1/3", "2/3", 0.5693]], "relaxed_in": "r²SCAN", "starting_structure": "a calculated one from the Open Quantum Materials Database"}, "values": {"plasma_frequency_eV": 3.17, "rms_fermi_velocity_1e5_m_per_s": 2.67, "resistivity_times_mean_free_path_1e-16_ohm_m2": 15.6, "lowest_plasma_frequency_eV": 2.23, "highest_plasma_frequency_eV": 3.55, "resistivity_times_mean_free_path_along_best_axis_1e-16_ohm_m2": 12.3, "resistivity_times_mean_free_path_along_worst_axis_1e-16_ohm_m2": 33.6, "spin_polarisation_of_current_percent": 36}, "ground_state": {"method": "r²SCAN", "program": "dft", "energy_above_hull_meV_per_atom": 36, "magnetic_order": "ferrimagnetic"}, "notes_on_the_results": {"notes": ["The plasma frequency is 3.55 eV in the ab plane and 2.23 along c, with a root mean square of 3.17.", "The resistivity times λ is 12.3 × 10⁻¹⁶ Ω m² in the ab plane and 33.6 along c, with a harmonic mean of 15.6.", "The mean plasma frequency is 2.61 eV for the majority spin and 1.80 eV for the minority spin, which add in squares. In these sums the two spins have 0.26 and 0.33 states per eV and atom, with root-mean-square velocities of 3.33 and 2.01 × 10⁵ m/s. With one relaxation time, the current's spin polarisation is 36%, in favour of the majority spin."]}, "run_times": {"this_property": ["r²SCAN single point with band energies, 8 runs (12 atoms, 867 k-points, spin-polarised): from 16 s (bands at 60 k-points) to 22 s (bands at 384 k-points) on 16 vCPUs, summing to 2.6 min.", "BoltzTraP2, band interpolation and Boltzmann transport, 4 runs (12 atoms, 15 bands): from 7 s (156 irreducible k-points) to 16 s (920 irreducible k-points) on 4 vCPUs (AMD EPYC), summing to 41 s.", "Together these used 44 vCPU-minutes."]}}